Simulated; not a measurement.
{"formula": "TaRuB", "space_group": "Pbam", "property": "plasma frequency and Fermi velocity", "method": {"name": "r²SCAN", "program": "Our DFT code and BoltzTraP2 26.3.1", "known_error": "In our tests on 28 metals, its plasma frequencies missed the measured ones by 13% in the median and were mostly too high, most of all in the magnets Fe and FeSn, at 1.7 and 2.6 times the measured."}, "notes": ["BoltzTraP2 interpolated the bands from 1552 irreducible k-points. The sums over the Fermi surface are at 300 K, without spin–orbit coupling. The plasma frequency is Drude's, unscreened. All electrons are taken to have one mean free path λ, which isn't calculated. Correlations that make electrons heavier are left out."], "caution": "The crystal's structure or ground state is in some doubt; see the notes after the results.", "structure": {"cell": {"a": 8.966, "b": 15.577, "c": 3.11}, "sites": [["Ta", "4g", 0.0144, 0.0945, 0], ["Ta", "4g", 0.1872, 0.7032, 0], ["Ta", "4g", 0.199, 0.4953, 0], ["Ru", "4h", 0.0159, 0.5947, 0.5], ["Ru", "4h", 0.0617, 0.235, 0.5], ["Ru", "4h", 0.2211, 0.8557, 0.5], ["B", "4g", 0.1088, 0.3322, 0], ["B", "4h", 0.1048, 0.9972, 0.5], ["B", "4h", 0.2141, 0.0989, 0.5]], "relaxed_in": "r²SCAN", "starting_structure": "a calculated one from the Materials Project"}, "values": {"plasma_frequency_eV": 2.74, "rms_fermi_velocity_1e5_m_per_s": 2.59, "resistivity_times_mean_free_path_1e-16_ohm_m2": 18.2, "lowest_plasma_frequency_eV": 1.43, "highest_plasma_frequency_eV": 4.2, "resistivity_times_mean_free_path_along_best_axis_1e-16_ohm_m2": 8.26, "resistivity_times_mean_free_path_along_worst_axis_1e-16_ohm_m2": 55.2}, "ground_state": {"method": "r²SCAN", "program": "our DFT code", "energy_above_hull_meV_per_atom": 0, "magnetic_order": "none"}, "notes_on_the_results": {"notes": ["The plasma frequency is 4.20 eV along c, 1.71 along a and 1.43 along b, with a root mean square of 2.74. On their own k-mesh, these sums have 0.52 states per eV and atom at the Fermi level.", "The resistivity times λ is 8.26 × 10⁻¹⁶ Ω m² along c, 39.4 along a and 55.2 along b, with a harmonic mean of 18.2.", "The remaining notes are on the crystal's structure and ground state.", "Only estimates put some other structures of this formula higher, so one may still be lower. They rest partly on a stored DFT result in ABINIT's r²SCAN, shifted by a fit to the scale of our DFT code's r²SCAN, and partly on a structure that a learned potential relaxed, and DFT didn't."]}, "run_times": {"this_property": ["Our DFT code, r²SCAN single point with band energies, 12 runs (36 atoms, 108 k-points): from 32 s (bands at 48 k-points) to 2.9 min (bands at 518 k-points) on 16 vCPUs (AMD EPYC), summing to 18 min.", "BoltzTraP2, band interpolation and Boltzmann transport, 5 runs (36 atoms): from 3 s (12 bands, 48 irreducible k-points) to 13 s (13 bands, 1,552 irreducible k-points) on 4 vCPUs (AMD EPYC), summing to 28 s.", "Together these used 4.7 vCPU-hours."]}}